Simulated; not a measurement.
{"formula": "RbBS2", "space_group": "R-3c", "property": "Seebeck coefficient against doping and temperature", "of": {"carriers": "holes"}, "method": {"name": "Boltzmann equation at a constant relaxation time, on HSE06's bands with spin–orbit coupling, as our own script fitted them to its levels and r²SCAN's", "program": "The DFT code and BoltzTraP2 26.3.1", "known_error": "In our only tests with gaps over 1 eV in r²SCAN, on three oxides and TiCoSb, whose gaps reach 2.2 eV, it fell short of all 14 measured coefficients, typically by a third."}, "notes": ["BoltzTraP2 interpolated the bands from 70 k-points that symmetry leaves distinct, and misses further points near the edges by about 4 meV.", "Each mass is that of one parabolic band with as many holes and the same conductivity or Seebeck coefficient.", "The values without an axis are for grains of all orientations side by side.", "While one sign of carrier conducts, the coefficient depends on how the relaxation time changes with energy, and not on its length. The second set of values has scattering in proportion to the density of states, which in doped crystals missed measurements by more, nearly always falling short, and sometimes had the wrong sign.", "The highest power factor is sought among the dopings of 10¹⁷ to 10²¹ per cm³ that give the coefficient the carriers' own sign, and leave the Fermi level within 0.5 eV of the gap.", "Doping only moves the Fermi level in the static crystal's bands, which is crude at 10²¹ per cm³. Phonon drag and polarons are left out, and whether the crystal can be so doped or so heated isn't calculated.", "The remaining notes are on the crystal's structure and ground state.", "The gap in r²SCAN+rVV10 is typically 20 to 30% too narrow, by our tests."], "structure": {"cell": {"a": 15.908, "c": 8.702}, "sites": [["Rb", "18e", 0.4472, 0, 0.25], ["B", "18e", 0.1132, 0, 0.25], ["S", "18e", 0.2246, 0, 0.25], ["S", "18e", 0.8828, 0, 0.25]], "relaxed_in": "r²SCAN+rVV10", "starting_structure": "a measured one from the Crystallography Open Database"}, "values": {"net_doping_per_cm3": [1e+18, 1e+19, 1e+20, 1e+21], "seebeck_coefficient_microvolt_per_K": {"300 K": [561, 364, 177, 39], "600 K": [662, 464, 269, 100], "900 K": [716, 518, 322, 136]}, "seebeck_coefficient_with_scattering_by_density_of_states_microvolt_per_K": {"300 K": [498, 302, 118, -31], "600 K": [600, 402, 208, 40], "900 K": [663, 465, 268, 89]}, "seebeck_coefficient_by_axis_microvolt_per_K": {"a": {"300 K": [562, 364, 178, 37], "600 K": [661, 463, 268, 97], "900 K": [714, 516, 319, 132]}, "c": {"300 K": [551, 354, 169, 67], "600 K": [672, 474, 282, 127], "900 K": [744, 546, 350, 174]}}, "conductivity_over_relaxation_time_1e18_per_ohm_m_s": {"300 K": [0.017, 0.17, 1.6, 7.2], "600 K": [0.0092, 0.091, 0.85, 5.2], "900 K": [0.0057, 0.057, 0.55, 4.1]}, "conductivity_over_relaxation_time_by_axis_1e18_per_ohm_m_s": {"a": {"300 K": [0.024, 0.24, 2.2, 9.9], "600 K": [0.013, 0.13, 1.2, 7.2], "900 K": [0.0079, 0.078, 0.76, 5.5]}, "c": {"300 K": [0.0042, 0.042, 0.37, 1.6], "600 K": [0.0022, 0.022, 0.21, 1.4], "900 K": [0.0015, 0.015, 0.15, 1.2]}}, "fermi_level_below_the_valence_band_top_eV": {"300 K": [-0.11, -0.05, 0.02, 0.13], "600 K": [-0.29, -0.17, -0.05, 0.1], "900 K": [-0.5, -0.32, -0.14, 0.06]}, "conductivity_mass_in_electron_masses": {"300 K": [1.6, 1.6, 1.8, 3.9], "600 K": [3.1, 3.1, 3.3, 5.4], "900 K": [4.9, 4.9, 5.1, 6.9]}, "seebeck_mass_in_electron_masses": {"300 K": [1.7, 1.7, 1.7, 1.3], "600 K": [1.8, 1.8, 1.8, 1.8], "900 K": [1.9, 1.9, 1.9, 1.8]}, "highest_power_factor_over_relaxation_time_1e10_W_per_m_K2_s": {"300 K": 5.0, "600 K": 7.5, "900 K": 8.5}, "doping_at_that_power_factor_per_cm3": {"300 K": 1e+20, "600 K": 3e+20, "900 K": 5e+20}, "seebeck_coefficient_at_that_power_factor_microvolt_per_K": {"300 K": 163, "600 K": 184, "900 K": 189}, "gap_of_these_bands_eV": 3.82}, "ground_state": {"method": "r²SCAN+rVV10", "program": "dft", "energy_above_hull_meV_per_atom": 0, "magnetic_order": "none"}, "notes_on_the_results": {"notes": ["The bands are r²SCAN's, corrected by a fit to HSE06's own levels at 34 k-points. Near the edges the fit misses a point that is left out of it by about 5 meV, on average.", "The bands have a gap of 3.82 eV, against a gap of 3.12 eV in r²SCAN with spin–orbit coupling.", "Within 0.3 eV of their top, the valence bands have maxima at Γ (one valley) and at Γ (one valley, 0.17 eV lower)."]}, "run_times": {"this_property": ["r²SCAN single point (24 atoms, 3×3×3 k-mesh): 11 s on 4 vCPUs (AMD EPYC).", "r²SCAN single point (24 atoms, 80 k-points): 8 s on 16 vCPUs (AMD EPYC).", "r²SCAN single point with band energies (24 atoms, 3×3×3 k-mesh, bands at 37 k-points): 12 s on 16 vCPUs (AMD EPYC).", "r²SCAN single point with band energies (24 atoms, 3×3×3 k-mesh, bands at 3 k-points): 12 s on 4 vCPUs (AMD EPYC).", "r²SCAN+SOC single point with band energies, 4 runs (24 atoms, 3×3×3 k-mesh): from 17 s (bands at 20 k-points) to 55 s (bands at 64 k-points) on 16 vCPUs, summing to 2.3 min.", "Gaussian-process model of a hybrid's correction to the bands, 3 runs: 1 to 2 s each on 4 vCPUs (AMD EPYC), summing to 5 s.", "HSE06+SOC single point with band energies, 3 runs (24 atoms, 2×2×2 k-mesh, light settings): from 2.4 min (bands at 9 k-points) to 4.6 min (bands at 12 k-points) on 32 vCPUs (Intel Xeon), summing to 11 min.", "BoltzTraP2, band interpolation and Boltzmann transport (24 atoms, 17 bands, 70 irreducible k-points): 7 s on 4 vCPUs (AMD EPYC).", "BoltzTraP2, band interpolation and search for valleys (24 atoms, 17 bands, 70 irreducible k-points): 3 s on 4 vCPUs (AMD EPYC).", "Together these used 6.7 vCPU-hours."]}}